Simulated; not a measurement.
{"formula": "MgAl2O4", "space_group": "Fd-3m", "property": "the electronic and static permittivities, Born charges and optical vibrations at Γ", "method": {"name": "the dielectric response, starting from the crystal as relaxed in LDA", "program": "our DFT code", "run_in": "LDA", "as_run": ["Our DFT code calculated the response to a field and the vibrations at Γ by perturbation theory in LDA, for the relaxed crystal."], "by_quantity": ["birefringence: LDA, of the electrons alone, at long wavelengths; in size", "refractive index: LDA, of the electrons alone, at long wavelengths"], "in_general": "Perturbation theory gives the electronic permittivity and, except in most magnets, the Born charges. Where it can't take the ground state's functional, another stands in. Harmonic vibrations give the ions' part. Against measurements, r²SCAN's electronic permittivity was typically 5% off (HSE06's 2%), at worst 31% high or 66% low, and the top frequency 3%. Across 120 crystals, r²SCAN's static permittivity was typically 4% off below 20, and 21% above. Our DFT code gives the electrons' response and force constants. A repeat uses VASP. Our own scripts take slopes where runs give only forces or Berry phases, impose symmetry and sum rules, find the modes, and apply Gonze and Lee's formulas."}, "notes": ["Our DFT code calculated the response to a field and the vibrations at Γ by perturbation theory in LDA, for the relaxed crystal."], "values": {"electronic_permittivity": 3.08, "static_permittivity": 8.0, "refractive_index": 1.754, "birefringence": 0, "lowest_optical_vibration_at_Γ_in_cm⁻¹": 258, "highest_vibration_at_Γ_without_the_longitudinal_shift_in_cm⁻¹": 761, "highest_vibration_at_Γ_with_the_longitudinal_shift_in_cm⁻¹": 848}, "structure": {"origin_choice": 2, "cell": {"a": 8.023}, "sites": [["Mg", "8a", 0.125, 0.125, 0.125], ["Al", "16d", 0.5, 0.5, 0.5], ["O", "32e", 0.2635, 0.2635, 0.2635]], "relaxed_in": "LDA", "starting_structure": "a measured one from the Crystallography Open Database"}, "notes_on_the_results": {"notes": ["Electronic permittivity ε∞, with the ions held: 3.08. Well below the gap and above the vibrations, the mean gives a refractive index of 1.754.", "Born charges in e, as means over directions: Mg +2.02, Al +2.78 (principal values +2.50, +2.50 and +3.34), O −1.90.", "Static permittivity, with the ions free and the cell held: 8.03. Of the 4.95 that the ions add to the mean, 4.02 comes from the vibration at 487 cm⁻¹ (kinetic energy 53% Al and 42% O) and 0.57 from that at 678 cm⁻¹ (61% O and 37% Al). The lowest vibration that adds 0.1 or more is at 304 cm⁻¹ (50% Mg, 26% Al and 24% O), and adds 0.33. The polar vibrations' mean frequency, weighted by what each adds and taken over inverse squares, is 476 cm⁻¹.", "Optical vibrations at Γ, without the longitudinal shift, in cm⁻¹: 258 (×3), 304* (×3), 312 (×3), 348 (×3), 398 (×2), 409 (×2), 464 (×3), 487* (×3), 558 (×3), 580* (×3), 594 (×2), 663, 665 (×3), 678* (×3), 745, 761. Those marked * are infrared-active. The lowest one's kinetic energy is 77% Al and 23% O, and the highest one's 100% O. With the field that a long polar wave brings, the highest frequency in any direction is 848 cm⁻¹, and that vibration's kinetic energy is 56% O and 36% Al."]}, "run_times": {"this_calculation": ["Our DFT code, LDA DFPT Γ-point phonons, permittivity and Born charges with their ground state (14 atoms, 4×4×4 k-mesh, 4×4×4 k-mesh for the field's response in a reduced basis): 50 s on 4 vCPUs (Intel Xeon)."]}}